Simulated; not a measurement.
{"formula": "TbRhSn", "space_group": "P-62m", "property": "Mössbauer parameters", "of": {"nucleus": "119Sn"}, "method": {"name": "r²SCAN", "program": "our DFT code", "known_error": "In our tests its isomer shifts missed 27 measured ones by 0.12 mm/s on average, and its splittings were typically a quarter off, and too large for tin(II)."}, "notes": ["The parameters are for atoms at rest. Velocities are for the γ ray of 23.87 keV. The splitting has the sign of eQVzz, for the excited level's tabulated quadrupole moment Q of −132 mb (Stone, IAEA, INDC(NDS)-0833, 2021).", "The isomer shift is against CaSnO₃ or SnO₂, from the density at the nucleus by a straight line that is fitted to the measured shifts of 27 sites. How well it ranks similar crystals hasn't been tested. Any hyperfine field from the 4f moments of Tb is left out.", "Spin–orbit coupling is left out, which can move the gradients at and beside Sn. In our tests it moved some heavy elements' by next to nothing, and Bi's in Bi₂Se₃ by over half.", "The remaining notes are on the crystal's structure and ground state.", "Tb is calculated as trivalent, with its 4f electrons held in the core, so their moment and levels are left out. Its PAW file is pslibrary's, regenerated with an added f projector that was set by agreement with VASP.", "The ground state's values with spin–orbit coupling are our DFT code's without it, plus the changes that VASP finds in r²SCAN, since our DFT code can't add it with our PAW files that hold 4f electrons in the core."], "caution": "The crystal's structure or ground state is in some doubt; see the notes after the results.", "structure": {"cell": {"a": 7.524, "c": 3.852}, "sites": [["Tb", "3f", 0.4072, 0, 0], ["Rh", "1a", 0, 0, 0], ["Rh", "2d", "1/3", "2/3", 0.5], ["Sn", "3g", 0.7399, 0, 0.5]], "relaxed_in": "r²SCAN", "starting_structure": "a calculated one from the Materials Project"}, "values": {"sites": {"Sn": {"isomer_shift_mm_per_s": 1.71, "quadrupole_splitting_mm_per_s": 0.59, "Vzz_1e21_V_per_m2": -7.08, "asymmetry": 0.23, "Vzz_axis": "at right angles to c"}}}, "ground_state": {"method": "r²SCAN", "program": "our DFT code", "energy_above_hull_meV_per_atom": 0, "magnetic_order_without_4f_moments": "none"}, "notes_on_the_results": {"notes": ["At Sn, a coarser mesh of k-points changes the quadrupole splitting by 0.03 mm/s.", "By Löwdin's projections, Sn's valence shell holds 1.33 s and 2.87 p electrons, of which the p orbital along the axis of Vzz holds 1.02 electrons, and the two across it 0.92 each on average. These counts move charge from anions to cations, so they compare only between sites with like neighbours, and to about 0.03 electron. In our tests an imbalance of under 0.2 electron followed the gradient poorly. In a few test crystals an s electron was worth about +3.6 mm/s of shift, and a p electron −0.4.", "The remaining notes are on the crystal's structure and ground state.", "Learned potentials relaxed some other structures of this formula and put them higher, and DFT didn't calculate them, so one may still be lower."]}, "run_times": {"this_property": ["Our DFT code, r²SCAN single point with electric field gradients (9 atoms, 2,541 k-points): 18 s on 16 vCPUs (AMD EPYC).", "Our DFT code, r²SCAN single point with electric field gradients (9 atoms, 1,377 k-points): 39 s on 4 vCPUs (AMD EPYC).", "Our DFT code, r²SCAN single point (9 atoms, 637 k-points): 40 s on 4 vCPUs (AMD EPYC).", "Together these used 10 vCPU-minutes."]}}